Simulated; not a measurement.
{"formula": "Li2MgSnBr6", "space_group": "R3", "property": "spin–orbit splittings at the band edges", "method": {"name": "r²SCAN with spin–orbit coupling", "program": "dft", "known_error": "In our tests on 11 semiconductors with no atom heavier than tellurium, r²SCAN's split-off energies were typically 5% under the measured ones (in Carrier and Wei, arXiv:cond-mat/0403409), while its gaps are usually too narrow, and its spin splittings have had only one test against measurement (Sakano et al., arXiv:1205.3005)."}, "notes": ["The bands, and so the gap, were made self-consistent with spin–orbit coupling, with no atom moved.", "Coordinates of k are in the reciprocal axes of the conventional cell.", "The remaining notes are on the crystal's structure and ground state.", "The gap of a halide in r²SCAN+rVV10 is typically 25 to 35% too narrow, by our tests."], "structure": {"cell": {"a": 6.903, "c": 19.032}, "sites": [["Li", "3a", 0, 0, 0], ["Li", "3a", 0, 0, 0.493], ["Mg", "3a", 0, 0, 0.6842], ["Sn", "3a", 0, 0, 0.1904], ["Br", "9b", 0.0014, 0.3353, 0.7541], ["Br", "9b", 0.0145, 0.6313, 0.2608]], "relaxed_in": "r²SCAN+rVV10", "starting_structure": "a calculated one from the Alexandria database"}, "values": {"r²SCAN_gap_without_the_coupling_eV": 3.5, "r²SCAN_gap_with_the_coupling_eV": 3.41, "valence_top_at": "near k = (0.31, −0.19, 0.42)", "conduction_bottom_at": "near k = (0, 0, 1.25)", "valence_spin_splitting_meV": 55, "conduction_spin_splitting_meV": 11, "conduction_spin_splitting_coefficient_α_eV_Å": 0.13}, "ground_state": {"method": "r²SCAN+rVV10", "program": "dft", "energy_above_hull_meV_per_atom": 45, "magnetic_order": "none"}, "notes_on_the_results": {"notes": ["Without the coupling, neither edge is a threefold level that lies clear of the other bands, so no split-off energy is given.", "Spins at the valence edge: the band's two branches lie 55 meV apart. The edge is a valley away from the k-points at which time reversal makes them meet, so it has no linear coefficient. Of such points the band comes nearest to the edge at the zone-boundary point k = (0, 0, 1.5), 85 meV lower, near which its branches part by 2αk, with α of 0.05 eV Å across [0 0 1] and under 0.05 along it.", "Spins at the conduction edge: the band's two branches lie 11 meV apart. The edge lies 0.083 Å⁻¹ from the zone-boundary point k = (0, 0, 1.5), where time reversal makes them meet, and 1.7 meV lower than the band there. Near that point they part by 2αk, with a linear coefficient α of 0.13 eV Å across [0 0 1] and 0.07 along it. The edge's offset is partly in a direction with less splitting, and parts the levels only as 0.044 Å⁻¹ would at the largest α. The spins circle round the point at right angles to k, in Rashba's pattern. Their component along any one axis makes up at most 44% of their squared length, with each direction of k weighted by its splitting squared. Rashba's pattern makes up 88% of the spins' squared length, with the same weights."]}, "run_times": {"this_property": ["r²SCAN single point, 2 runs (10 atoms): 7 s (50 k-points) and 24 s (196 k-points) on 4 vCPUs (Intel Xeon).", "r²SCAN single point with band energies, 3 runs (10 atoms, 50 k-points): from 19 s (bands at 15 k-points) to 24 s (bands at 41 k-points) on 4 vCPUs (Intel Xeon), summing to 65 s.", "r²SCAN+SOC single point with band energies (10 atoms, 50 k-points, with a search for the band edges over many further k-points): 53 s on 16 vCPUs (Intel Xeon).", "Together these used 21 vCPU-minutes."]}}